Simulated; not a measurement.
{"material": "amorphous SiO₂/largely crystalline HfO₂ with an oxide layer of 50% Sr and 50% Ta", "family": "dipole layers between amorphous silica and largely crystalline hafnia", "design": {"dopant": "Ta", "codopant": "Sr", "share": 50}, "added_cations_1e14_per_cm2": {"Sr": 3.63, "Ta": 3.63}, "method": "Learned potentials made this structure. NEP89 quenched the two films, and PET-MAD relaxed them, and then, with every mass set to 25 u, melted the middle of the stack at 5000 K, held it at 3200 K for 4.5 ps, cooled it to 1400 K in 9 ps and then to 100 K, and relaxed it. r²SCAN at 500 eV (PAW, Γ point, dipole correction) then relaxed it for up to 12 steps, towards 0.12 eV/Å. Atoms tagged 0 stayed where the potentials put them, and those tagged 2 moved as one body. The undoped stacks' and crystalline oxides' values were calculated beforehand in the DFT code, with the same PAW files. A threshold shift is the vacuum step of a blank, which is the same stack with a layer of HfO₂, less this stack's.", "check_against_measurements": "This method missed its check: for six elements, differences between mean shifts were 0.32 V off, where 0.25 was allowed and predicting no change gives 0.44. That supports a large change's direction, and not its size. The other quantities are unchecked. Measured with Sr alone, in other stacks: the most negative of five caps of unknown dose (Kirsch et al., Applied Physics Letters, 2008), whose shifts were 0.25 to 0.6 V in size (Sivasubramani et al., VLSI Symposium 2007).", "limits": "There is no silicon channel, gate metal or fixed charge, and the layer was put at the interface by hand. The potentials have no explicit long-range electrostatics. PET-MAD's energies favour large dipoles more than r²SCAN's do, so it probably exaggerates differences between layers. The slab's free faces can set its gap. The melt's height is fixed by an assumed volume for each oxide, which the added thickness mostly repeats.", "note": "This is one small glass. Its step scatters from glass to glass by 0.6 to 1.2 V, depending on the layer, so only the mean of many is a prediction. A state's shares are as the DFT code divides it among the atoms, and another division would give other shares.", "zero_of_the_shifts": "The blank only adds HfO₂ to HfO₂, which should shift nothing, yet its vacuum step lies 0.26 ± 0.05 V from that of the stack with no layer, for an unknown cause. So the zero of these shifts is unsure by about that much, and those from the blank were mostly more negative than the measured ones.", "threshold_shift_of_all_cells_V": {"mean": -0.627, "standard_error": 0.074, "cells": 128, "mean_from_the_stack_with_no_layer": -0.362}, "r2SCAN": {"vacuum_step_hafnia_less_silica_eV": -2.312, "slab_gap_eV": 2.828, "highest_filled_state_shares": {"O": 0.94, "Si": 0.06, "Hf": 0.0, "Ta": 0.0, "Sr": 0.0}, "lowest_empty_state_shares": {"O": 0.35, "Si": 0.0, "Hf": 0.21, "Ta": 0.44, "Sr": 0.0}, "threshold_shift_V": 1.538, "largest_force_left_eV_per_angstrom": 0.601, "dopants": {"Sr": {"effective_coordination_number": 4.95, "oxygen_bond_angstrom": 2.488, "share_of_its_oxygens_on_Si": 0.41, "share_of_its_oxygens_on_Hf": 0.47}, "Ta": {"effective_coordination_number": 4.28, "oxygen_bond_angstrom": 1.899, "share_of_its_oxygens_on_Si": 0.21, "share_of_its_oxygens_on_Hf": 0.63}}, "Si_O_Si_bridges": 43, "oxygens_on_one_Si": 10, "O_O_bonds": 0}, "structure_from_the_learned_potentials": {"cell_angstrom": [10.5, 10.5, 30.0], "elements": "O O O O O O Si O O O O Si O Si O O O O O O Si Si O O O Si O O Si Si O O Si O O O Si Si O O O Si O Si O Si O O O O O Si Si Si O O Si Si O Si O Si O Si O O O Si O O O Si O O O Hf O O O Hf Hf Hf O O O Hf Hf O O O O O O O O O O O Hf O O Hf O Hf O Hf O O Hf Hf O O Hf O O Hf Hf Hf O O O O O Hf Hf Hf O O O O O O Hf O O O Hf Hf O O Hf Hf O O O Ta O O O Ta Ta Sr Ta Sr O O Sr O Sr O O O O O O O", "tags": "1000110101101101010001000110101111010011010010111001100011011011001000101211222212112122121222211111122121122121211221122221211112122112111222121111111111111111111111", "positions_angstrom": [[0.388, 3.669, 12.506], [0.661, 9.747, 8.431], [6.392, 0.08, 6.166], [7.056, 6.276, 8.056], [7.122, 0.157, 11.043], [6.731, 4.398, 10.124], [3.548, 4.322, 8.678], [1.599, 9.654, 10.976], [1.014, 5.761, 5.808], [9.26, 1.865, 11.841], [4.388, 9.517, 13.418], [2.032, 4.522, 6.107], [3.752, 7.264, 11.942], [6.573, 9.344, 10.197], [0.21, 8.219, 6.313], [9.583, 10.274, 10.43], [8.786, 9.761, 7.156], [3.576, 5.391, 9.922], [6.623, 9.384, 8.581], [3.448, 2.837, 9.325], [7.683, 5.137, 8.987], [4.786, 8.493, 12.28], [4.848, 4.446, 7.709], [6.923, 8.059, 6.231], [3.56, 4.6, 5.455], [10.246, 6.383, 9.791], [7.605, 5.789, 12.217], [0.083, 6.417, 8.22], [0.34, 9.392, 9.987], [8.781, 2.547, 8.181], [7.458, 8.072, 10.71], [2.591, 5.033, 12.47], [2.463, 0.546, 10.76], [3.596, 0.996, 11.724], [0.452, 0.403, 6.053], [1.227, 1.654, 10.939], [10.4, 6.648, 6.61], [6.131, 1.59, 6.734], [10.178, 3.595, 9.881], [0.724, 5.797, 10.942], [1.228, 3.154, 5.658], [0.984, 5.187, 12.402], [7.602, 1.926, 7.293], [0.953, 1.858, 6.619], [10.312, 7.926, 10.223], [5.069, 4.354, 6.102], [8.739, 5.904, 9.939], [5.102, 9.103, 10.802], [5.068, 4.971, 12.036], [2.431, 1.623, 7.229], [10.278, 2.245, 7.673], [0.064, 2.773, 11.117], [8.525, 0.908, 10.736], [3.51, 1.493, 8.421], [5.62, 2.829, 5.782], [5.017, 1.381, 7.887], [7.503, 7.394, 12.166], [6.602, 4.618, 11.73], [8.871, 6.285, 6.123], [3.722, 5.697, 11.518], [8.243, 1.864, 9.526], [7.275, 6.494, 6.464], [6.9, 3.46, 12.878], [2.279, 7.311, 17.183], [2.263, 4.556, 7.719], [8.531, 4.134, 8.049], [8.766, 7.938, 13.022], [10.399, 9.663, 6.986], [6.222, 5.468, 5.71], [3.064, 0.186, 9.23], [3.651, 7.575, 16.403], [7.186, 9.444, 7.045], [3.181, 1.779, 18.485], [4.045, 10.215, 24.532], [9.306, 9.246, 18.579], [5.143, 2.522, 17.259], [9.282, 2.568, 22.531], [7.542, 7.775, 24.487], [7.547, 10.218, 24.535], [5.793, 3.816, 24.115], [5.811, 7.643, 20.209], [7.544, 1.157, 23.01], [6.947, 5.548, 15.104], [5.561, 3.79, 18.874], [4.043, 2.522, 24.482], [9.338, 2.613, 17.045], [4.048, 6.402, 23.009], [9.294, 0.038, 22.721], [0.438, 6.158, 13.619], [4.042, 4.965, 24.54], [7.551, 6.541, 20.853], [2.288, 2.562, 22.53], [0.548, 4.962, 24.545], [9.29, 7.816, 22.529], [5.796, 0.039, 22.718], [7.513, 1.216, 20.886], [1.719, 5.903, 17.837], [7.776, 3.956, 17.248], [2.201, 8.425, 20.554], [1.664, 10.415, 17.149], [7.101, 9.728, 17.118], [5.797, 9.067, 24.107], [5.79, 2.565, 22.527], [3.559, 10.161, 18.239], [7.543, 4.967, 24.544], [7.574, 5.077, 18.929], [6.189, 2.547, 15.51], [0.538, 2.52, 24.485], [9.292, 3.817, 24.119], [2.274, 1.958, 16.492], [5.796, 5.286, 22.725], [4.17, 1.743, 20.974], [7.544, 6.405, 23.015], [0.712, 3.068, 16.95], [0.44, 1.461, 20.841], [2.298, 9.064, 24.108], [0.548, 6.399, 23.012], [5.938, 2.523, 20.388], [5.202, 9.198, 19.009], [2.304, 7.811, 22.523], [7.537, 2.524, 24.488], [4.052, 7.773, 24.48], [9.296, 5.29, 22.732], [9.156, 2.347, 20.414], [4.044, 1.153, 23.007], [9.217, 7.896, 20.256], [7.463, 9.016, 20.235], [2.703, 10.302, 20.077], [0.728, 6.367, 20.7], [0.553, 7.77, 24.479], [9.768, 3.762, 19.043], [2.296, 5.284, 22.722], [9.295, 9.068, 24.112], [4.263, 0.652, 16.572], [6.319, 6.579, 18.546], [0.546, 10.211, 24.538], [10.258, 9.53, 16.881], [2.322, 1.991, 20.318], [3.968, 7.094, 20.799], [2.292, 0.036, 22.719], [0.543, 1.152, 23.012], [2.294, 3.816, 24.115], [5.973, 1.222, 18.767], [5.797, 7.814, 22.523], [9.062, 3.205, 15.04], [10.062, 7.743, 14.336], [9.035, 8.07, 15.841], [7.611, 3.77, 20.497], [2.214, 1.37, 14.648], [7.325, 3.833, 14.746], [7.362, 10.314, 18.765], [2.677, 9.411, 14.886], [0.642, 5.197, 19.218], [6.166, 7.592, 16.207], [9.652, 0.761, 16.173], [0.349, 8.909, 20.712], [4.525, 1.57, 13.642], [8.68, 1.371, 18.624], [10.461, 1.401, 13.884], [9.361, 6.273, 18.907], [6.146, 7.805, 12.938], [3.67, 3.355, 16.337], [1.778, 3.885, 19.892], [2.421, 8.262, 18.524], [0.351, 9.372, 14.18], [1.044, 7.868, 16.238]]}, "structure_after_r2SCAN": {"cell_angstrom": [10.5, 10.5, 30.0], "elements": "O O O O O O Si O O O O Si O Si O O O O O O Si Si O O O Si O O Si Si O O Si O O O Si Si O O O Si O Si O Si O O O O O Si Si Si O O Si Si O Si O Si O Si O O O Si O O O Si O O O Hf O O O Hf Hf Hf O O O Hf Hf O O O O O O O O O O O Hf O O Hf O Hf O Hf O O Hf Hf O O Hf O O Hf Hf Hf O O O O O Hf Hf Hf O O O O O O Hf O O O Hf Hf O O Hf Hf O O O Ta O O O Ta Ta Sr Ta Sr O O Sr O Sr O O O O O O O", "tags": "1000110101101101010001000110101111010011010010111001100011011011001000101211222212112122121222211111122121122121211221122221211112122112111222121111111111111111111111", "positions_angstrom": [[0.44, 3.22, 12.311], [0.661, 9.747, 8.431], [6.392, 0.08, 6.166], [7.056, 6.276, 8.056], [6.992, -0.049, 11.037], [6.733, 4.383, 10.098], [3.548, 4.322, 8.678], [1.409, 9.741, 11.016], [1.014, 5.761, 5.808], [9.302, 1.368, 11.769], [4.183, 9.409, 13.162], [2.032, 4.522, 6.107], [3.736, 6.982, 12.047], [6.45, 9.171, 10.146], [0.21, 8.219, 6.313], [9.331, 9.736, 10.328], [8.786, 9.761, 7.156], [3.654, 5.345, 9.939], [6.623, 9.384, 8.581], [3.448, 2.837, 9.325], [7.683, 5.137, 8.987], [4.689, 8.306, 12.171], [4.848, 4.446, 7.709], [6.923, 8.059, 6.231], [3.56, 4.6, 5.455], [10.316, 6.234, 9.777], [7.559, 5.697, 12.278], [0.083, 6.417, 8.22], [0.299, 9.22, 9.948], [8.781, 2.547, 8.181], [7.286, 7.853, 10.613], [2.61, 4.684, 12.379], [2.223, 0.61, 10.61], [2.928, 1.235, 11.875], [0.452, 0.403, 6.053], [0.96, 1.599, 10.204], [10.4, 6.648, 6.61], [6.131, 1.59, 6.734], [9.591, 3.437, 9.993], [0.778, 5.332, 10.709], [1.228, 3.154, 5.658], [1.018, 4.73, 12.175], [7.602, 1.926, 7.293], [0.953, 1.858, 6.619], [10.697, 7.681, 10.342], [5.069, 4.354, 6.102], [8.765, 5.917, 9.944], [4.953, 8.871, 10.667], [5.121, 4.684, 12.088], [2.431, 1.623, 7.229], [10.278, 2.245, 7.673], [-0.179, 2.478, 10.956], [8.456, 0.539, 10.626], [3.51, 1.493, 8.421], [5.62, 2.829, 5.782], [5.017, 1.381, 7.887], [7.429, 7.296, 12.106], [6.68, 4.451, 11.716], [8.871, 6.285, 6.123], [3.783, 5.434, 11.553], [8.327, 1.438, 9.359], [7.275, 6.494, 6.464], [7.162, 3.186, 12.651], [2.624, 6.384, 17.165], [2.263, 4.556, 7.719], [8.531, 4.134, 8.049], [8.725, 7.927, 12.861], [10.399, 9.663, 6.986], [6.222, 5.468, 5.71], [3.064, 0.186, 9.23], [3.944, 6.559, 16.27], [7.186, 9.444, 7.045], [3.454, 0.826, 18.549], [4.315, 9.082, 24.474], [9.598, 8.162, 18.519], [5.696, 1.621, 17.111], [9.552, 1.435, 22.473], [7.812, 6.642, 24.429], [7.817, 9.084, 24.477], [6.063, 2.683, 24.057], [6.127, 6.569, 20.161], [7.814, 0.024, 22.952], [7.353, 4.632, 15.199], [5.838, 2.782, 18.905], [4.313, 1.389, 24.424], [9.604, 1.611, 16.947], [4.318, 5.269, 22.951], [9.564, -1.095, 22.663], [0.321, 5.649, 13.34], [4.312, 3.832, 24.482], [7.828, 5.384, 20.778], [2.558, 1.429, 22.472], [0.818, 3.829, 24.487], [9.56, 6.683, 22.471], [6.066, -1.094, 22.66], [7.782, 0.089, 20.81], [2.03, 4.992, 17.838], [7.798, 2.632, 17.25], [2.584, 7.412, 20.5], [2.028, 9.561, 17.207], [7.389, 8.71, 17.073], [6.067, 7.934, 24.049], [6.06, 1.432, 22.469], [3.945, 9.295, 18.247], [7.813, 3.834, 24.486], [7.788, 3.925, 18.941], [6.412, 1.781, 15.139], [0.808, 1.387, 24.427], [9.562, 2.684, 24.061], [2.571, 1.179, 16.651], [6.066, 4.153, 22.667], [4.437, 0.644, 20.946], [7.814, 5.272, 22.957], [0.961, 2.299, 17.089], [0.688, 0.335, 20.791], [2.568, 7.931, 24.05], [0.818, 5.266, 22.954], [6.182, 1.425, 20.33], [5.606, 8.223, 19.028], [2.574, 6.678, 22.465], [7.807, 1.39, 24.43], [4.322, 6.64, 24.422], [9.566, 4.156, 22.674], [9.415, 1.243, 20.334], [4.314, 0.02, 22.949], [9.547, 6.742, 20.142], [7.81, 7.881, 20.195], [3.018, 9.287, 20.085], [0.823, 5.164, 20.61], [0.823, 6.637, 24.421], [9.845, 2.731, 18.976], [2.566, 4.151, 22.664], [9.565, 7.935, 24.054], [4.633, -0.223, 16.589], [6.589, 5.498, 18.512], [0.816, 9.078, 24.48], [10.617, 8.619, 16.886], [2.563, 0.941, 20.328], [4.273, 6.03, 20.747], [2.562, -1.097, 22.661], [0.813, 0.019, 22.954], [2.564, 2.682, 24.057], [6.281, 0.22, 18.666], [6.067, 6.681, 22.465], [9.342, 2.298, 14.968], [10.096, 7.294, 13.968], [9.372, 7.395, 15.638], [7.855, 2.638, 20.519], [2.447, 0.644, 14.813], [7.663, 3.019, 14.52], [7.643, 9.223, 18.744], [3.034, 8.637, 14.966], [0.843, 4.105, 19.043], [6.414, 6.567, 16.302], [10.076, -0.124, 16.08], [0.697, 7.72, 20.586], [4.444, 1.261, 13.555], [8.994, 0.272, 18.546], [10.956, 0.639, 13.589], [9.582, 5.187, 18.716], [6.082, 7.741, 12.884], [4.08, 2.458, 16.437], [1.893, 2.782, 19.83], [2.948, 7.309, 18.496], [0.778, 8.65, 14.028], [1.379, 7.073, 16.37]]}, "run_times": ["melt and quench of 2 cells with the learned potential PET-MAD, 64 runs (166 atoms): 3,141 to 6,192 s each on 4 vCPUs (AMD EPYC).", "r²SCAN relaxation, 128 runs (166 atoms): 117 to 1,399 s each on 16 vCPUs (AMD EPYC, Intel Xeon).", "HSE06 single point, 4 runs (166 atoms): 472 to 750 s each on 16 vCPUs (AMD EPYC, Intel Xeon)."]}